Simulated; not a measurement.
{"formula": "Cu3VS4", "space_group": "P-43m", "property": "the optical frequencies, with the atoms that move in each", "method": {"name": "lattice dynamics at Γ, starting from the crystal as relaxed in MS2", "program": "VASP 6.6.1", "run_in": "MS2", "as_run": ["VASP calculated the vibrations at Γ from displacements in MS2, for the relaxed crystal."], "in_general": "The harmonic frequencies at the zone centre of the primitive cell are calculated in the ground state's own method and magnetic order, for a metal or an insulator. They leave out the longitudinal shift, anharmonicity and the rest of the zone, so they can't show that a crystal is stable. Against 15 or more crystals' measurements, r²SCAN's and HSE06's highest frequency was typically 2 or 3% off, more if soft. Our DFT code gives the force constants, or VASP the forces on displaced atoms, from which our own scripts take them. The scripts impose the crystal's symmetry and the acoustic sum rule, and find the modes."}, "notes": ["VASP calculated the vibrations at Γ from displacements in MS2, for the relaxed crystal."], "values": {"lowest_optical_vibration_at_Γ_in_cm⁻¹": 91, "highest_vibration_at_Γ_without_the_longitudinal_shift_in_cm⁻¹": 451}, "structure": {"cell": {"a": 5.367}, "sites": [["Cu", "3c", 0, 0.5, 0.5], ["V", "1b", 0.5, 0.5, 0.5], ["S", "4e", 0.2621, 0.2621, 0.2621]], "relaxed_in": "MS2", "starting_structure": "a measured one from the Crystallography Open Database"}, "notes_on_the_results": {"notes": ["Optical vibrations at Γ in cm⁻¹, each with the element that has the largest share of its kinetic energy: 91 (×3, 83% Cu), 162 (×3, 94% Cu), 210 (×3, 35% S), 278 (×3, 83% S), 297 (×3, 81% S), 312 (×2, 100% S), 392 (100% S), 451 (×3, 50% V). In a polar crystal these are the transverse frequencies.", "Each element's frequency in cm⁻¹, if one of its atoms moved in every primitive cell, all in step, with the other atoms held, as a root mean square over sites and directions: Cu 163, V 343 and S 302. The root mean square of all the frequencies at Γ, with the three acoustic ones as zero, is 265 cm⁻¹."]}, "run_times": {"this_calculation": ["VASP, MS2 forces in one displaced cell for Γ phonons, 8 runs (8 atoms, 5×5×5 k-mesh): 1.8 to 4.5 min each on 16 vCPUs, summing to 18 min."]}}